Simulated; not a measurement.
{"formula": "Ba5Sr5Bi6", "space_group": "Amm2", "property": "plasma frequency and Fermi velocity", "method": {"name": "r²SCAN+rVV10", "program": "The DFT code and BoltzTraP2 26.3.1", "known_error": "In our tests on 28 metals, its plasma frequencies missed the measured ones by 13% in the median and were mostly too high, most of all in the magnets Fe and FeSn, at 1.7 and 2.6 times the measured."}, "notes": ["These are the figures of the magnetic order that is given, and can change much with that order."], "caution": "Some of these results are doubtful; see the notes after them.", "values": {"plasma_frequency_eV": null, "rms_fermi_velocity_1e5_m_per_s": null, "resistivity_times_mean_free_path_1e-16_ohm_m2": null, "spin_polarisation_of_current_percent": null}, "structure": {"cell": {"a": 7.6, "b": 17.185, "c": 9.991}, "sites": [["Ba", "2a", 0, 0, 0], ["Ba", "4d", 0, 0.1254, 0.3805], ["Ba", "4e", 0.5, 0.1263, 0.1275], ["Sr", "2b", 0.5, 0, 0.511], ["Sr", "8f", 0.25, 0.1664, 0.7525], ["Bi", "2a", 0, 0, 0.6487], ["Bi", "2b", 0.5, 0, 0.8554], ["Bi", "4d", 0, 0.1974, 0.057], ["Bi", "4e", 0.5, 0.193, 0.4531]], "relaxed_in": "r²SCAN+rVV10", "starting_structure": "a calculated one from the Alexandria database"}, "ground_state": {"method": "r²SCAN+rVV10", "program": "dft", "energy_above_hull_meV_per_atom": 9, "magnetic_order": "ferromagnetic"}, "notes_on_the_results": {"notes": ["The sums over the Fermi surface are at 300 K, without spin–orbit coupling. The plasma frequency is Drude's, unscreened. All electrons are taken to have one mean free path λ, which isn't calculated. Correlations that make electrons heavier are left out. The figures below failed a check, so they are only a guide, and aren't given as values.", "The plasma frequency is 0.21 eV along a, 0.08 along b and 0.07 along c, with a root mean square of 0.14. The root-mean-square velocity is 3.97 × 10⁵ m/s.", "The resistivity times λ is 6300 × 10⁻¹⁶ Ω m² along a, 25000 along b and 25000 along c, with a harmonic mean of 13000. A product of over 999 isn't given as a value, since it is only rough, and the k-mesh's noise can make it far too low.", "The mean plasma frequency is 0.04 eV for the majority spin and 0.13 eV for the minority spin, which add in squares. In these sums the two spins have 0.00 and 0.00 states per eV and atom. With one relaxation time, the current's spin polarisation is 82%, in favour of the minority spin.", "With under 0.02 states per eV and atom at the Fermi level the sums are unsure, since the k-meshes may miss or misjudge such small pockets of carriers. The valence and conduction bands overlap by next to nothing, if at all, so the number of carriers depends strongly on the temperature.", "These figures aren't settled: between the two densest k-meshes that were used, the lowest, the middle and the highest plasma frequency differ by 0.00, 0.00 and 0.02 eV, and their root mean square by 7%.", "A plasma frequency under 0.2 eV may be mostly the k-mesh's noise.", "A check of the slopes at some points suggests that the interpolation makes the plasma frequency about 4% too high.", "The remaining notes are on the crystal's structure and ground state.", "DFT often gives a metal weak moments that the real one lacks, so this one's may not be real.", "The ground state's bands, in r²SCAN+rVV10, touch or overlap only slightly, and that functional can close a real gap."]}, "run_times": {"this_property": ["r²SCAN+rVV10 single point with band energies, 26 runs (16 atoms, 175 k-points, spin-polarised): from 49 s (bands at 27 k-points) to 6.7 min (bands at 811 k-points) on 16 vCPUs, summing to 1.9 h.", "BoltzTraP2, band interpolation and Boltzmann transport, 6 runs (16 atoms, 8 bands): from 2 s (27 irreducible k-points) to 74 s (2,924 irreducible k-points) on 4 vCPUs (AMD EPYC), summing to 91 s.", "BoltzTraP2, band interpolation and Boltzmann transport (16 atoms, 8 bands, 8,112 irreducible k-points): 3.7 min on 32 vCPUs (AMD EPYC).", "Together these used 33 vCPU-hours."]}}